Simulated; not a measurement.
{"material": "amorphous SiO₂/largely crystalline HfO₂ with an oxide layer of 75% Gd and 25% B", "family": "dipole layers between amorphous silica and largely crystalline hafnia", "design": {"dopant": "B", "codopant": "Gd", "share": 75}, "added_cations_1e14_per_cm2": {"B": 1.81, "Gd": 5.44}, "method": "Learned potentials made this structure. NEP89 quenched the two films, and PET-MAD relaxed them, and then, with every mass set to 25 u, melted the middle of the stack at 5000 K, held it at 3200 K for 4.5 ps, cooled it to 1400 K in 9 ps and then to 100 K, and relaxed it. r²SCAN in VASP at 420 eV (PAW, Γ point, dipole correction) then relaxed it for up to 12 steps, towards 0.12 eV/Å. Atoms tagged 0 stayed where the potentials put them, and those tagged 2 moved as one body. A threshold shift is the vacuum step of a blank, which is the same stack with a layer of HfO₂, less this stack's. The learned potential is poor for open 4f shells, so it melted Y in place of Gd, and only the DFT relaxation tells the two apart. There Gd is trivalent, with its 4f electrons held in the core, so their levels are left out of the gap. Our DFT code has no PAW file of Eu, Gd or Yb with 4f in the core, so VASP calculated these cells. The undoped ones are our DFT code's.", "check_against_measurements": "This method missed its check: for six elements, differences between mean shifts were 0.32 V off, where 0.25 was allowed and predicting no change gives 0.44. That supports a large change's direction, and not its size. The other quantities are unchecked. No measured shift was compared for B. Measured with Gd alone, in other stacks: about −0.35 V from a cap of unknown dose, though +0.11 V without the gate's silicon overlayer (Caraveo-Frescas et al., Applied Physics Letters, 2012).", "limits": "There is no silicon channel, gate metal or fixed charge, and the layer was put at the interface by hand. The potentials have no explicit long-range electrostatics. PET-MAD's energies favour large dipoles more than r²SCAN's do, so it probably exaggerates differences between layers. The slab's free faces can set its gap. The melt's height is fixed by an assumed volume for each oxide, which the added thickness mostly repeats.", "note": "This is one small glass. Its step scatters from glass to glass by 0.6 to 1.2 V, depending on the layer, so only the mean of many is a prediction. A state's shares are of its weight inside VASP's PAW spheres, and another division would give other shares.", "zero_of_the_shifts": "The blank only adds HfO₂ to HfO₂, which should shift nothing, yet its vacuum step lies 0.26 ± 0.05 V from that of the stack with no layer, for an unknown cause. So the zero of these shifts is unsure by about that much, and those from the blank were mostly more negative than the measured ones.", "threshold_shift_of_all_cells_V": {"mean": -0.361, "standard_error": 0.087, "cells": 128, "mean_from_the_stack_with_no_layer": -0.096}, "r2SCAN": {"vacuum_step_hafnia_less_silica_eV": -2.07, "slab_gap_eV": 3.525, "highest_filled_state_shares": {"Si": 0.01, "O": 0.95, "Hf": 0.02, "B": 0.0, "Gd": 0.02}, "lowest_empty_state_shares": {"Si": 0.0, "O": 0.17, "Hf": 0.82, "B": 0.0, "Gd": 0.0}, "threshold_shift_V": 0.822, "largest_force_left_eV_per_angstrom": 0.208, "dopants": {"B": {"effective_coordination_number": 2.89, "oxygen_bond_angstrom": 1.377, "share_of_its_oxygens_on_Si": 0.0, "share_of_its_oxygens_on_Hf": 0.83}, "Gd": {"effective_coordination_number": 5.31, "oxygen_bond_angstrom": 2.301, "share_of_its_oxygens_on_Si": 0.3, "share_of_its_oxygens_on_Hf": 0.57}}, "Si_O_Si_bridges": 45, "oxygens_on_one_Si": 6, "O_O_bonds": 0}, "structure_from_the_learned_potentials": {"cell_angstrom": [10.5, 10.5, 29.0], "elements": "Si O O O O O O Si O Si O O Si O Si Si O O O O O O O Si O Si Si Si O Si O O Si O Si O O O Si Si O O O O O O Si Si O O O O O O Si Si O O O O O Si Si O O O O Si O Si O Si Hf O O Hf O O Hf Hf Hf O O Hf O O Hf O O O O O O Hf Hf O O Hf O O O O O O O O Hf O O Hf O O Hf Hf O O Hf O O O O O O Hf O Hf O O O Hf O O O Hf Hf Hf Hf O O O O O Hf Hf B O Gd O O Gd Gd O Gd O O O O O Gd O O O Gd B", "tags": "11101010101011101001100101010110001111101001011000011100110100110100000121111222111222112121221211121112111222122122121122212111121221212121222211111111111111111111", "positions_angstrom": [[7.673, 4.013, 12.056], [2.637, 0.01, 11.142], [0.548, 5.867, 13.83], [4.388, 4.452, 6.083], [2.768, 8.073, 11.934], [7.135, 4.186, 6.016], [2.329, 2.581, 11.819], [8.097, 5.47, 6.391], [8.441, 0.295, 10.948], [2.338, 1.19, 5.827], [6.308, 1.206, 9.834], [5.652, 2.505, 7.46], [5.873, 7.648, 9.587], [7.133, 6.656, 9.797], [8.946, 1.194, 12.251], [0.326, 8.301, 8.452], [8.161, 8.275, 11.943], [5.387, 7.601, 8.06], [7.51, 8.94, 6.994], [7.202, 8.63, 14.366], [0.626, 4.415, 11.511], [2.685, 3.723, 7.795], [7.8, 0.941, 7.584], [0.882, 2.884, 11.129], [9.202, 10.196, 5.438], [6.856, 10.473, 10.763], [0.176, 9.542, 5.77], [10.331, 5.481, 12.421], [9.549, 5.746, 5.69], [3.371, 1.474, 11.143], [10.154, 6.722, 11.434], [5.148, 8.707, 5.798], [6.307, 1.23, 8.232], [0.181, 9.492, 7.384], [1.846, 9.096, 11.017], [4.633, 1.796, 12.043], [9.55, 8.302, 9.487], [4.59, 7.049, 10.372], [7.348, 5.194, 9.148], [5.132, 10.328, 6.055], [8.879, 4.851, 12.8], [1.743, 5.409, 5.855], [5.978, 4.854, 8.296], [10.328, 1.882, 11.763], [0.517, 6.892, 7.662], [3.465, 1.873, 9.546], [4.138, 7.141, 11.916], [0.481, 6.482, 6.088], [0.49, 7.967, 5.302], [2.345, 2.781, 5.369], [3.814, 0.568, 5.509], [6.391, 9.13, 9.956], [1.625, 8.603, 9.456], [9.099, 0.361, 13.594], [2.765, 4.144, 6.225], [6.256, 7.944, 6.73], [7.708, 4.227, 10.403], [3.676, 5.812, 12.72], [8.501, 5.274, 7.966], [6.344, 10.164, 12.275], [6.557, 0.323, 5.392], [7.849, 10.387, 6.323], [6.798, 8.687, 12.845], [0.322, 9.172, 11.63], [1.267, 0.123, 5.197], [0.998, 2.641, 9.519], [5.297, 0.058, 7.68], [2.272, 2.344, 8.54], [1.971, 1.234, 7.41], [5.749, 4.013, 6.906], [7.004, 6.656, 6.111], [9.574, 8.197, 11.132], [9.971, 2.208, 23.367], [3.641, 7.945, 16.22], [4.543, 3.916, 19.702], [0.384, 5.875, 19.74], [6.868, 9.164, 18.241], [3.574, 3.957, 23.794], [2.131, 7.456, 22.272], [4.722, 5.705, 23.36], [5.934, 1.356, 16.308], [7.747, 0.48, 16.428], [4.491, 7.388, 19.81], [9.97, 5.707, 23.376], [5.971, 5.706, 21.775], [6.013, 0.455, 23.742], [0.318, 2.062, 19.67], [10.134, 3.967, 19.91], [8.822, 7.459, 23.803], [4.485, 5.763, 17.787], [8.825, 0.464, 23.802], [1.808, 0.332, 20.005], [8.823, 3.956, 23.798], [4.72, 9.203, 23.366], [0.394, 9.152, 19.633], [0.721, 9.201, 21.791], [9.618, 5.727, 18.153], [8.446, 3.991, 18.339], [9.69, 7.553, 19.903], [0.764, 3.959, 23.74], [7.011, 7.404, 20.114], [4.053, 4.794, 15.24], [1.848, 2.433, 18.438], [3.249, 9.204, 21.978], [1.639, 5.55, 16.382], [9.404, 2.164, 18.212], [3.063, 7.174, 18.362], [8.501, 2.209, 21.978], [0.765, 0.458, 23.74], [7.387, 7.458, 22.269], [7.172, 3.934, 20.081], [3.573, 7.456, 23.793], [9.972, 9.207, 23.378], [5.662, 5.651, 19.605], [8.5, 9.21, 21.991], [3.245, 5.706, 21.977], [8.244, 0.427, 18.453], [0.728, 2.206, 21.785], [2.123, 5.395, 18.966], [4.518, 0.55, 19.766], [0.719, 5.71, 21.789], [3.252, 2.205, 21.984], [6.014, 3.962, 23.741], [5.629, 2.275, 19.684], [3.574, 0.454, 23.797], [5.569, 9.186, 19.718], [1.332, 8.284, 17.894], [7.044, 0.482, 20.13], [4.753, 10.179, 16.075], [7.388, 0.459, 22.274], [1.808, 7.575, 20.171], [8.499, 5.709, 21.988], [6.013, 7.452, 23.736], [8.256, 7.545, 18.321], [7.384, 3.959, 22.269], [2.977, 0.708, 18.313], [4.72, 2.206, 23.373], [8.502, 7.347, 16.344], [5.974, 2.212, 21.79], [7.002, 5.649, 18.083], [0.764, 7.458, 23.75], [5.974, 9.202, 21.784], [2.136, 3.955, 22.268], [2.137, 0.455, 22.27], [4.183, 9.115, 16.667], [4.323, 2.044, 17.544], [8.925, 9.493, 15.248], [5.839, 2.893, 15.154], [8.345, 4.29, 16.325], [9.975, 5.832, 15.874], [2.648, 6.444, 14.696], [9.753, 0.365, 19.97], [3.057, 4.105, 17.392], [1.696, 10.381, 16.976], [0.584, 8.63, 15.635], [6.335, 4.55, 12.762], [6.83, 2.254, 18.044], [9.432, 9.309, 18.036], [4.508, 3.647, 13.213], [7.88, 2.439, 12.361], [5.454, 7.751, 12.673], [3.994, 9.217, 18.112], [6.249, 5.011, 15.898], [1.186, 9.108, 16.73]]}, "structure_after_r2SCAN": {"cell_angstrom": [10.5, 10.5, 29.0], "elements": "Si O O O O O O Si O Si O O Si O Si Si O O O O O O O Si O Si Si Si O Si O O Si O Si O O O Si Si O O O O O O Si Si O O O O O O Si Si O O O O O Si Si O O O O Si O Si O Si Hf O O Hf O O Hf Hf Hf O O Hf O O Hf O O O O O O Hf Hf O O Hf O O O O O O O O Hf O O Hf O O Hf Hf O O Hf O O O O O O Hf O Hf O O O Hf O O O Hf Hf Hf Hf O O O O O Hf Hf B O Gd O O Gd Gd O Gd O O O O O Gd O O O Gd B", "tags": "11101010101011101001100101010110001111101001011000011100110100110100000121111222111222112121221211121112111222122122121122212111121221212121222211111111111111111111", "positions_angstrom": [[7.655, 3.988, 12.079], [2.436, -0.015, 11.144], [0.525, 5.986, 13.458], [4.388, 4.452, 6.083], [2.726, 8.05, 11.958], [7.135, 4.186, 6.016], [2.288, 2.572, 11.768], [8.097, 5.47, 6.391], [8.414, 0.278, 10.919], [2.338, 1.19, 5.827], [6.298, 1.228, 9.835], [5.652, 2.505, 7.46], [5.862, 7.67, 9.567], [7.1, 6.658, 9.813], [8.918, 1.181, 12.208], [0.326, 8.301, 8.452], [8.097, 8.252, 11.934], [5.387, 7.601, 8.06], [7.51, 8.94, 6.994], [7.058, 8.591, 14.319], [0.574, 4.404, 11.285], [2.685, 3.723, 7.795], [7.8, 0.941, 7.584], [0.845, 2.853, 11.051], [9.202, 10.196, 5.438], [6.825, 10.478, 10.74], [0.176, 9.542, 5.77], [10.264, 5.474, 12.151], [9.549, 5.746, 5.69], [3.273, 1.378, 11.119], [9.863, 6.588, 11.1], [5.148, 8.707, 5.798], [6.307, 1.23, 8.232], [0.181, 9.492, 7.384], [1.749, 9.022, 11.049], [4.54, 1.596, 12.028], [9.495, 8.404, 9.415], [4.514, 7.128, 10.273], [7.341, 5.204, 9.148], [5.132, 10.328, 6.055], [8.93, 4.762, 12.793], [1.743, 5.409, 5.855], [5.978, 4.854, 8.296], [10.28, 1.913, 11.74], [0.517, 6.892, 7.662], [3.436, 1.824, 9.548], [4.083, 7.114, 11.808], [0.481, 6.482, 6.088], [0.49, 7.967, 5.302], [2.345, 2.781, 5.369], [3.814, 0.568, 5.509], [6.4, 9.144, 9.917], [1.592, 8.543, 9.488], [9.126, 0.323, 13.514], [2.765, 4.144, 6.225], [6.256, 7.944, 6.73], [7.647, 4.248, 10.443], [3.625, 5.714, 12.456], [8.501, 5.274, 7.966], [6.284, 10.131, 12.232], [6.557, 0.323, 5.392], [7.849, 10.387, 6.323], [6.707, 8.648, 12.795], [0.235, 8.978, 11.674], [1.267, 0.123, 5.197], [0.958, 2.565, 9.465], [5.297, 0.058, 7.68], [2.272, 2.344, 8.54], [1.971, 1.234, 7.41], [5.749, 4.013, 6.906], [7.004, 6.656, 6.111], [9.45, 8.152, 11.032], [9.872, 1.976, 22.92], [3.614, 7.787, 15.88], [4.476, 3.728, 19.263], [0.3, 5.624, 19.284], [6.836, 8.909, 17.831], [3.475, 3.725, 23.347], [2.032, 7.223, 21.825], [4.623, 5.473, 22.913], [5.893, 1.173, 15.941], [7.698, 0.303, 16.073], [4.437, 7.213, 19.497], [9.871, 5.475, 22.929], [5.872, 5.474, 21.328], [5.914, 0.223, 23.294], [0.248, 1.822, 19.231], [10.072, 3.72, 19.482], [8.723, 7.226, 23.355], [4.408, 5.651, 17.46], [8.726, 0.232, 23.355], [1.723, 0.087, 19.582], [8.724, 3.724, 23.35], [4.621, 8.97, 22.919], [0.316, 8.917, 19.187], [0.622, 8.968, 21.343], [9.544, 5.446, 17.713], [8.357, 3.728, 17.933], [9.623, 7.316, 19.415], [0.666, 3.727, 23.293], [6.958, 7.162, 19.683], [4.006, 4.682, 14.947], [1.807, 2.203, 18.065], [3.15, 8.972, 21.531], [1.504, 5.204, 15.912], [9.342, 1.92, 17.803], [3.034, 7.01, 18.068], [8.402, 1.976, 21.531], [0.666, 0.225, 23.293], [7.288, 7.225, 21.822], [7.085, 3.715, 19.663], [3.474, 7.223, 23.346], [9.873, 8.974, 22.93], [5.604, 5.459, 19.185], [8.401, 8.977, 21.544], [3.146, 5.474, 21.53], [8.183, 0.188, 18.04], [0.629, 1.974, 21.338], [2.041, 5.219, 18.516], [4.437, 0.341, 19.418], [0.62, 5.478, 21.342], [3.153, 1.972, 21.537], [5.915, 3.73, 23.294], [5.533, 2.073, 19.25], [3.475, 0.221, 23.35], [5.526, 8.996, 19.297], [1.331, 8.101, 17.513], [6.958, 0.242, 19.696], [4.693, 10.032, 15.716], [7.289, 0.226, 21.827], [1.713, 7.345, 19.764], [8.4, 5.476, 21.54], [5.914, 7.22, 23.289], [8.188, 7.264, 17.876], [7.286, 3.726, 21.822], [2.943, 0.501, 17.95], [4.621, 1.973, 22.926], [8.438, 7.011, 15.906], [5.875, 1.98, 21.343], [6.954, 5.436, 17.673], [0.665, 7.226, 23.303], [5.875, 8.969, 21.336], [2.037, 3.723, 21.821], [2.038, 0.222, 21.822], [4.158, 8.953, 16.313], [4.324, 1.818, 17.241], [8.977, 9.262, 15.001], [5.692, 2.706, 14.821], [8.242, 3.946, 15.937], [9.863, 5.44, 15.379], [2.516, 6.415, 14.412], [9.684, 0.106, 19.525], [3.033, 3.914, 16.965], [1.721, 10.178, 16.569], [0.734, 8.367, 15.212], [6.388, 4.575, 12.905], [6.793, 2.037, 17.668], [9.383, 9.078, 17.532], [4.406, 3.579, 13.0], [7.819, 2.406, 12.344], [5.4, 7.676, 12.586], [3.988, 9.035, 17.761], [6.264, 4.883, 15.396], [1.257, 8.896, 16.324]]}, "run_times": ["melt and quench of 2 cells with the learned potential PET-MAD, 64 runs (164 atoms): 2,567 to 9,556 s each on 4 vCPUs (AMD EPYC, Intel Xeon).", "r²SCAN relaxation in VASP, 128 runs (164 atoms): 756 to 5,720 s each on 16 vCPUs (AMD EPYC, Intel Xeon).", "HSE06 single point in VASP, 4 runs (164 atoms): 1,456 to 2,248 s each on 16 vCPUs (AMD EPYC, Intel Xeon)."]}